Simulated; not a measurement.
{"material": "amorphous Sn₀.₇Ta₀.₃O₂.₁₅ on GaN", "family": "amorphous insulators on GaN and silicon carbide", "design": {"channel": "GaN", "host": "Sn", "guest": "Ta", "share": 0.3, "nitrogen": 0}, "what": "one periodic stack of amorphous Sn₀.₇Ta₀.₃O₂.₁₅ and GaN(0001), with two interfaces", "formula": "Ga120Sn24Ta10H18N120O82", "method": "Quenched from the melt with the learned potential PET-MAD, and partly relaxed in r²SCAN with the channel's inner planes held. The barriers use this stack's line-up, HSE06 edges for the channel, and dielectric-dependent PBE0 edges for the vibrating glass. The channel is two mirrored halves, whose backs are capped with hydrogen and face each other across a gap.", "check_against_measurements": {"summary": "Barriers for holes were compared with 18 photoemission values from three groups, mostly of simple oxides on GaN. A change of insulator within one group's values was 0.63 eV off, against 1.03 eV for predicting no change, but among the metal oxides alone it was hardly better than predicting no change. Barriers for electrons failed the same check (1.6 eV off, no better than no change), and oxynitrides, the interface's own dipole and the other properties are unchecked.", "properties": {"barrier for holes": {"bar": "missed, with an error in a change of 0.63 eV, where 0.5 was allowed and predicting no change gives 1.03", "least_change_taken_as_resolved": "0.65 eV"}}, "failed": {"barrier for electrons": "an error in a change of 1.63 eV, against a bar of 0.50 and 1.60 for predicting no change"}}, "known_limit": "Against 12 measured cases on GaN and SiC, ten of this method's conduction edges were within about 0.8 eV, as often high as low. MgO's was about 3 eV too low, and that of an oxide of Al and Ti 1.5 eV too high. So a change in the barrier for electrons between insulators was no better than predicting none.", "caveats": ["By our own rule, a cell is partly crystallised if its cations' strongest Bragg peak is over half a perfect crystal's. Glassy ones have 0.15 to 0.4 of it, and some lie between.", "The hybrid's gaps of these glasses can miss those of real films by about 2 eV either way. Silica's is 9.9 eV against a measured 8.9 (Afanas'ev and Stesmans, 2000), and MgO's barriers on GaN are 2.3 eV for holes and 0.1 for electrons, against a measured 1.2 and 2.8 (Supardan and colleagues, 2019)."], "quench_ps": 13.8, "partly_crystallised": false, "strongest_bragg_peak_of_the_cations": 0.218, "barriers_ev": {"electrons": -0.579, "holes": 1.555}, "r2scan_gap_at_one_k_point_ev": 1.773, "largest_force_left_ev_angstrom": 0.046, "structure_from_learned_potential": {"lattice_angstrom": [[9.567, 5.524, 0.0], [-9.567, 5.524, 0.0], [0.0, 0.0, 46.318]], "sites_fractional": [["Ga", 0.9987, 0.4991, 0.6054], ["Ga", 0.1678, 0.8359, 0.6065], ["Ga", 0.0031, 0.0015, 0.6052], ["Ga", 0.165, 0.3347, 0.6061], ["Ga", 0.3307, 0.6637, 0.6049], ["Ga", 0.3334, 0.1703, 0.6075], ["Ga", 0.5033, 0.5007, 0.6076], ["Ga", 0.6676, 0.8315, 0.604], ["Ga", 0.5004, 0.0018, 0.6047], ["Ga", 0.6649, 0.3323, 0.606], ["Ga", 0.8367, 0.6693, 0.6049], ["Ga", 0.8319, 0.1664, 0.6055], ["N", 0.1649, 0.667, 0.5919], ["N", 0.3351, 0.0036, 0.5923], ["N", 0.1662, 0.1688, 0.5918], ["N", 0.334, 0.4978, 0.5923], ["N", 0.5002, 0.8332, 0.5917], ["N", 0.4998, 0.3345, 0.592], ["N", 0.6685, 0.6668, 0.5913], ["N", 0.8344, 0.0004, 0.5922], ["N", 0.6674, 0.166, 0.5912], ["N", 0.8329, 0.5003, 0.592], ["N", 0.002, 0.836, 0.5911], ["N", 0.9979, 0.3315, 0.5914], ["Ga", 0.1662, 0.6669, 0.55], ["Ga", 0.3333, 0.001, 0.5503], ["Ga", 0.1671, 0.1672, 0.5501], ["Ga", 0.3338, 0.4992, 0.5503], ["Ga", 0.4999, 0.8334, 0.5497], ["Ga", 0.4997, 0.3335, 0.5504], ["Ga", 0.6665, 0.6659, 0.5497], ["Ga", 0.8339, 0.0004, 0.5498], ["Ga", 0.6669, 0.1668, 0.5496], ["Ga", 0.8331, 0.4997, 0.55], ["Ga", 0.0005, 0.8337, 0.5496], ["Ga", 1.0, 0.333, 0.5497], ["N", 0.0, 0.5, 0.5359], ["N", 0.1667, 0.8333, 0.5359], ["N", 0.0, 0.0, 0.5359], ["N", 0.1667, 0.3333, 0.5359], ["N", 0.3333, 0.6667, 0.5359], ["N", 0.3333, 0.1667, 0.5359], ["N", 0.5, 0.5, 0.5359], ["N", 0.6667, 0.8333, 0.5359], ["N", 0.5, 0.0, 0.5359], ["N", 0.6667, 0.3333, 0.5359], ["N", 0.8333, 0.6667, 0.5359], ["N", 0.8333, 0.1667, 0.5359], ["Ga", 0.0, 0.5, 0.4936], ["Ga", 0.1667, 0.8333, 0.4936], ["Ga", 0.0, 0.0, 0.4936], ["Ga", 0.1667, 0.3333, 0.4936], ["Ga", 0.3333, 0.6667, 0.4936], ["Ga", 0.3333, 0.1667, 0.4936], ["Ga", 0.5, 0.5, 0.4936], ["Ga", 0.6667, 0.8333, 0.4936], ["Ga", 0.5, 0.0, 0.4936], ["Ga", 0.6667, 0.3333, 0.4936], ["Ga", 0.8333, 0.6667, 0.4936], ["Ga", 0.8333, 0.1667, 0.4936], ["N", 0.1667, 0.6667, 0.4798], ["N", 0.3333, 1.0, 0.4798], ["N", 0.1667, 0.1667, 0.4798], ["N", 0.3333, 0.5, 0.4798], ["N", 0.5, 0.8333, 0.4798], ["N", 0.5, 0.3333, 0.4798], ["N", 0.6667, 0.6667, 0.4798], ["N", 0.8333, 1.0, 0.4798], ["N", 0.6667, 0.1667, 0.4798], ["N", 0.8333, 0.5, 0.4798], ["N", 0.0, 0.8333, 0.4798], ["N", 1.0, 0.3333, 0.4798], ["Ga", 0.1667, 0.6667, 0.4375], ["Ga", 0.3333, 1.0, 0.4375], ["Ga", 0.1667, 0.1667, 0.4375], ["Ga", 0.3333, 0.5, 0.4375], ["Ga", 0.5, 0.8333, 0.4375], ["Ga", 0.5, 0.3333, 0.4375], ["Ga", 0.6667, 0.6667, 0.4375], ["Ga", 0.8333, 1.0, 0.4375], ["Ga", 0.6667, 0.1667, 0.4375], ["Ga", 0.8333, 0.5, 0.4375], ["Ga", 0.0, 0.8333, 0.4375], ["Ga", 1.0, 0.3333, 0.4375], ["N", 0.0, 0.5, 0.4237], ["N", 0.1667, 0.8333, 0.4237], ["N", 0.0, 0.0, 0.4237], ["N", 0.1667, 0.3333, 0.4237], ["N", 0.3333, 0.6667, 0.4237], ["N", 0.3333, 0.1667, 0.4237], ["N", 0.5, 0.5, 0.4237], ["N", 0.6667, 0.8333, 0.4237], ["N", 0.5, 0.0, 0.4237], ["N", 0.6667, 0.3333, 0.4237], ["N", 0.8333, 0.6667, 0.4237], ["N", 0.8333, 0.1667, 0.4237], ["Ga", 0.0, 0.5, 0.3815], ["Ga", 0.1667, 0.8333, 0.3815], ["Ga", 0.0, 0.0, 0.3815], ["Ga", 0.1667, 0.3333, 0.3815], ["Ga", 0.3333, 0.6667, 0.3815], ["Ga", 0.3333, 0.1667, 0.3815], ["Ga", 0.5, 0.5, 0.3815], ["Ga", 0.6667, 0.8333, 0.3815], ["Ga", 0.5, 0.0, 0.3815], ["Ga", 0.6667, 0.3333, 0.3815], ["Ga", 0.8333, 0.6667, 0.3815], ["Ga", 0.8333, 0.1667, 0.3815], ["N", 0.1667, 0.6667, 0.3677], ["N", 0.3333, 1.0, 0.3677], ["N", 0.1667, 0.1667, 0.3677], ["N", 0.3333, 0.5, 0.3677], ["N", 0.5, 0.8333, 0.3677], ["N", 0.5, 0.3333, 0.3677], ["N", 0.6667, 0.6667, 0.3677], ["N", 0.8333, 1.0, 0.3677], ["N", 0.6667, 0.1667, 0.3677], ["N", 0.8333, 0.5, 0.3677], ["N", 0.0, 0.8333, 0.3677], ["N", 1.0, 0.3333, 0.3677], ["H", 0.3333, 1.0, 0.3456], ["H", 0.1667, 0.1667, 0.3456], ["H", 0.3333, 0.5, 0.3456], ["H", 0.5, 0.8333, 0.3456], ["H", 0.6667, 0.6667, 0.3456], ["H", 0.6667, 0.1667, 0.3456], ["H", 0.8333, 0.5, 0.3456], ["H", 0.0, 0.8333, 0.3456], ["H", 1.0, 0.3333, 0.3456], ["Ga", 0.9969, 0.5001, 0.9988], ["Ga", 0.1673, 0.8303, 0.0008], ["Ga", 0.9979, 0.9999, 0.001], ["Ga", 0.1645, 0.3282, 0.9995], ["Ga", 0.3303, 0.6604, 0.0006], ["Ga", 0.3264, 0.1631, 0.9996], ["Ga", 0.4972, 0.4966, 0.9974], ["Ga", 0.668, 0.8329, 0.9996], ["Ga", 0.5019, 0.0039, 0.0004], ["Ga", 0.6636, 0.3318, 0.9997], ["Ga", 0.8326, 0.6673, 0.0026], ["Ga", 0.8321, 0.1689, 0.9977], ["N", 0.1639, 0.6628, 0.0143], ["N", 0.3319, 0.9989, 0.0142], ["N", 0.1626, 0.1636, 0.0148], ["N", 0.3313, 0.4949, 0.014], ["N", 0.499, 0.8318, 0.0124], ["N", 0.4938, 0.3294, 0.0132], ["N", 0.663, 0.664, 0.0138], ["N", 0.8316, 0.0028, 0.0137], ["N", 0.6683, 0.1688, 0.0143], ["N", 0.8329, 0.4996, 0.0141], ["N", 0.0021, 0.8343, 0.0143], ["N", 0.0007, 0.3356, 0.0126], ["Ga", 0.166, 0.6656, 0.056], ["Ga", 0.3334, 0.0004, 0.0559], ["Ga", 0.1667, 0.1667, 0.0562], ["Ga", 0.3333, 0.4987, 0.0556], ["Ga", 0.4999, 0.8331, 0.0553], ["Ga", 0.499, 0.3331, 0.0552], ["Ga", 0.6651, 0.6657, 0.0558], ["Ga", 0.8331, 0.0011, 0.0556], ["Ga", 0.6676, 0.1674, 0.0558], ["Ga", 0.8336, 0.4994, 0.056], ["Ga", 0.001, 0.834, 0.0563], ["Ga", 0.0003, 0.3338, 0.0551], ["N", 0.0, 0.5, 0.0699], ["N", 0.1667, 0.8333, 0.0699], ["N", 0.0, 0.0, 0.0699], ["N", 0.1667, 0.3333, 0.0699], ["N", 0.3333, 0.6667, 0.0699], ["N", 0.3333, 0.1667, 0.0699], ["N", 0.5, 0.5, 0.0699], ["N", 0.6667, 0.8333, 0.0699], ["N", 0.5, 0.0, 0.0699], ["N", 0.6667, 0.3333, 0.0699], ["N", 0.8333, 0.6667, 0.0699], ["N", 0.8333, 0.1667, 0.0699], ["Ga", 0.0, 0.5, 0.1121], ["Ga", 0.1667, 0.8333, 0.1121], ["Ga", 0.0, 0.0, 0.1121], ["Ga", 0.1667, 0.3333, 0.1121], ["Ga", 0.3333, 0.6667, 0.1121], ["Ga", 0.3333, 0.1667, 0.1121], ["Ga", 0.5, 0.5, 0.1121], ["Ga", 0.6667, 0.8333, 0.1121], ["Ga", 0.5, 0.0, 0.1121], ["Ga", 0.6667, 0.3333, 0.1121], ["Ga", 0.8333, 0.6667, 0.1121], ["Ga", 0.8333, 0.1667, 0.1121], ["N", 0.1667, 0.6667, 0.126], ["N", 0.3333, 1.0, 0.126], ["N", 0.1667, 0.1667, 0.126], ["N", 0.3333, 0.5, 0.126], ["N", 0.5, 0.8333, 0.126], ["N", 0.5, 0.3333, 0.126], ["N", 0.6667, 0.6667, 0.126], ["N", 0.8333, 1.0, 0.126], ["N", 0.6667, 0.1667, 0.126], ["N", 0.8333, 0.5, 0.126], ["N", 0.0, 0.8333, 0.126], ["N", 1.0, 0.3333, 0.126], ["Ga", 0.1667, 0.6667, 0.1682], ["Ga", 0.3333, 1.0, 0.1682], ["Ga", 0.1667, 0.1667, 0.1682], ["Ga", 0.3333, 0.5, 0.1682], ["Ga", 0.5, 0.8333, 0.1682], ["Ga", 0.5, 0.3333, 0.1682], ["Ga", 0.6667, 0.6667, 0.1682], ["Ga", 0.8333, 1.0, 0.1682], ["Ga", 0.6667, 0.1667, 0.1682], ["Ga", 0.8333, 0.5, 0.1682], ["Ga", 0.0, 0.8333, 0.1682], ["Ga", 1.0, 0.3333, 0.1682], ["N", 0.0, 0.5, 0.182], ["N", 0.1667, 0.8333, 0.182], ["N", 0.0, 0.0, 0.182], ["N", 0.1667, 0.3333, 0.182], ["N", 0.3333, 0.6667, 0.182], ["N", 0.3333, 0.1667, 0.182], ["N", 0.5, 0.5, 0.182], ["N", 0.6667, 0.8333, 0.182], ["N", 0.5, 0.0, 0.182], ["N", 0.6667, 0.3333, 0.182], ["N", 0.8333, 0.6667, 0.182], ["N", 0.8333, 0.1667, 0.182], ["Ga", 0.0, 0.5, 0.2243], ["Ga", 0.1667, 0.8333, 0.2243], ["Ga", 0.0, 0.0, 0.2243], ["Ga", 0.1667, 0.3333, 0.2243], ["Ga", 0.3333, 0.6667, 0.2243], ["Ga", 0.3333, 0.1667, 0.2243], ["Ga", 0.5, 0.5, 0.2243], ["Ga", 0.6667, 0.8333, 0.2243], ["Ga", 0.5, 0.0, 0.2243], ["Ga", 0.6667, 0.3333, 0.2243], ["Ga", 0.8333, 0.6667, 0.2243], ["Ga", 0.8333, 0.1667, 0.2243], ["N", 0.1667, 0.6667, 0.2381], ["N", 0.3333, 1.0, 0.2381], ["N", 0.1667, 0.1667, 0.2381], ["N", 0.3333, 0.5, 0.2381], ["N", 0.5, 0.8333, 0.2381], ["N", 0.5, 0.3333, 0.2381], ["N", 0.6667, 0.6667, 0.2381], ["N", 0.8333, 1.0, 0.2381], ["N", 0.6667, 0.1667, 0.2381], ["N", 0.8333, 0.5, 0.2381], ["N", 0.0, 0.8333, 0.2381], ["N", 1.0, 0.3333, 0.2381], ["H", 0.3333, 1.0, 0.2601], ["H", 0.1667, 0.1667, 0.2601], ["H", 0.3333, 0.5, 0.2601], ["H", 0.5, 0.8333, 0.2601], ["H", 0.6667, 0.6667, 0.2601], ["H", 0.6667, 0.1667, 0.2601], ["H", 0.8333, 0.5, 0.2601], ["H", 0.0, 0.8333, 0.2601], ["H", 1.0, 0.3333, 0.2601], ["Ta", 0.8949, 0.3242, 0.7733], ["O", 0.1863, 0.6808, 0.8114], ["O", 0.5149, 0.0431, 0.9618], ["O", 0.6548, 0.3111, 0.6442], ["Sn", 0.6889, 0.3779, 0.7192], ["Sn", 0.188, 0.6835, 0.7148], ["O", 0.9546, 0.1062, 0.8061], ["O", 0.2531, 0.0254, 0.9092], ["Ta", 0.3291, 0.0793, 0.8371], ["O", 0.3226, 0.1897, 0.6459], ["O", 0.817, 0.3672, 0.9097], ["O", 0.5481, 0.4233, 0.739], ["O", 0.5593, 0.1885, 0.705], ["O", 0.1424, 0.0267, 0.6967], ["Sn", 0.3682, 0.8036, 0.8322], ["O", 0.2796, 0.2932, 0.912], ["O", 0.679, 0.8227, 0.7512], ["O", 0.9819, 0.032, 0.7508], ["O", 0.1694, 0.8555, 0.6449], ["Sn", 0.3199, 0.4666, 0.9357], ["O", 0.6072, 0.4145, 0.9005], ["O", 0.6488, 0.018, 0.9123], ["O", 0.704, 0.8094, 0.9061], ["O", 0.8244, 0.2847, 0.8106], ["O", 0.8296, 0.3092, 0.6918], ["O", 0.7716, 0.4771, 0.8454], ["O", 0.0012, 0.9342, 0.911], ["Sn", 0.6495, 0.1693, 0.6695], ["O", 0.3319, 0.6654, 0.644], ["Sn", 0.5728, 0.0679, 0.7814], ["Ta", 0.1646, 0.6452, 0.9342], ["O", 0.1354, 0.885, 0.7505], ["O", 0.8359, 0.4182, 0.7491], ["O", 0.7056, 0.8438, 0.9605], ["O", 0.6148, 0.4971, 0.7988], ["O", 0.046, 0.7178, 0.6998], ["Sn", 0.6258, 0.6002, 0.8911], ["O", 0.9882, 0.9917, 0.9608], ["O", 0.9954, 0.1769, 0.6887], ["O", 0.3647, 0.8132, 0.9202], ["O", 0.279, 0.3229, 0.7045], ["O", 0.4886, 0.5123, 0.9585], ["O", 0.8471, 0.6892, 0.9627], ["Sn", 0.1864, 0.1996, 0.6705], ["Sn", 0.813, 0.9605, 0.7778], ["O", 0.1618, 0.6661, 0.7574], ["O", 0.3607, 0.6344, 0.7383], ["Sn", 0.4145, 0.4886, 0.7247], ["O", 0.381, 0.8136, 0.6993], ["O", 0.9941, 0.1652, 0.915], ["O", 0.9518, 0.7831, 0.8523], ["O", 0.5376, 0.6656, 0.6983], ["O", 0.0868, 0.4024, 0.7755], ["O", 0.2699, 0.8884, 0.8567], ["Sn", 0.2722, 0.5804, 0.7795], ["O", 0.3661, 0.4473, 0.7691], ["Ta", 0.139, 0.1354, 0.9298], ["Ta", 0.8397, 0.8295, 0.9378], ["Sn", 0.6834, 0.3245, 0.8737], ["O", 0.1249, 0.492, 0.6997], ["Ta", 0.146, 0.047, 0.7385], ["O", 0.4246, 0.6913, 0.8072], ["O", 0.5156, 0.9954, 0.6454], ["O", 0.7448, 0.5397, 0.6956], ["O", 0.0843, 0.7018, 0.9053], ["O", 0.6699, 0.8346, 0.6454], ["O", 0.5266, 0.5259, 0.6462], ["O", 0.1736, 0.5023, 0.9154], ["O", 0.2788, 0.1186, 0.9606], ["Sn", 0.9852, 0.9623, 0.8324], ["Sn", 0.7976, 0.5016, 0.9372], ["O", 0.9114, 0.635, 0.7961], ["Ta", 0.0036, 0.3602, 0.6736], ["Sn", 0.5383, 0.8329, 0.728], ["Sn", 0.8189, 0.1242, 0.8358], ["O", 0.6677, 0.9904, 0.8071], ["O", 0.8182, 0.1522, 0.6468], ["Sn", 0.1035, 0.7731, 0.7871], ["O", 0.501, 0.8378, 0.8646], ["O", 0.3035, 0.1859, 0.7559], ["Sn", 0.8326, 0.1929, 0.9188], ["O", 0.7851, 0.1378, 0.7602], ["O", 0.5702, 0.2414, 0.7735], ["O", 0.6519, 0.9638, 0.6918], ["O", 0.8276, 0.8222, 0.8054], ["O", 0.1974, 0.8163, 0.9613], ["O", 0.493, 0.1811, 0.8586], ["O", 0.1461, 0.9519, 0.8084], ["Ta", 0.4642, 0.3399, 0.7791], ["O", 0.9939, 0.4672, 0.6442], ["O", 0.7748, 0.204, 0.87], ["Ta", 0.5335, 0.8324, 0.9034], ["Sn", 0.3452, 0.992, 0.9417], ["O", 0.8103, 0.6595, 0.9124], ["Sn", 0.6835, 0.6423, 0.6715], ["Ta", 0.7684, 0.617, 0.8227], ["O", 0.466, 0.9253, 0.7534], ["Sn", 0.4867, 0.8148, 0.6635], ["O", 0.8518, 0.6946, 0.6444], ["O", 0.416, 0.9895, 0.8116], ["O", 0.6508, 0.6416, 0.8504], ["O", 0.8402, 0.2173, 0.9603], ["O", 0.2899, 0.6145, 0.9621], ["O", 0.9907, 0.5382, 0.9575], ["Sn", 0.8378, 0.9994, 0.671], ["O", 0.0042, 0.0095, 0.6461], ["O", 0.4576, 0.614, 0.905], ["O", 0.1375, 0.326, 0.6462], ["O", 0.3675, 0.2333, 0.8125], ["Sn", 0.1027, 0.8652, 0.8832], ["O", 0.8454, 0.8348, 0.6886], ["O", 0.1689, 0.0599, 0.8581], ["Sn", 0.0215, 0.8338, 0.6708], ["O", 0.6571, 0.3679, 0.9621], ["O", 0.8755, 0.0143, 0.8591], ["O", 0.1735, 0.2968, 0.9603]]}, "structure_after_r2scan": {"lattice_angstrom": [[9.567, 5.524, 0.0], [-9.567, 5.524, 0.0], [0.0, 0.0, 46.318]], "sites_fractional": [["Ga", 0.9995, 0.4996, 0.6055], ["Ga", 0.1681, 0.8364, 0.6064], ["Ga", 0.0034, 0.0019, 0.6048], ["Ga", 0.1663, 0.3352, 0.6061], ["Ga", 0.3314, 0.6649, 0.6052], ["Ga", 0.3342, 0.1717, 0.6073], ["Ga", 0.5044, 0.502, 0.6078], ["Ga", 0.6682, 0.8323, 0.6038], ["Ga", 0.5009, 0.0039, 0.6043], ["Ga", 0.6661, 0.3346, 0.6055], ["Ga", 0.8375, 0.6699, 0.6047], ["Ga", 0.8325, 0.167, 0.6053], ["N", 0.1657, 0.6675, 0.5922], ["N", 0.3352, 0.0045, 0.5924], ["N", 0.1668, 0.1695, 0.5919], ["N", 0.335, 0.4993, 0.5927], ["N", 0.5009, 0.8349, 0.592], ["N", 0.5005, 0.3358, 0.592], ["N", 0.6692, 0.6676, 0.5914], ["N", 0.8349, 0.0014, 0.5922], ["N", 0.6684, 0.1676, 0.5914], ["N", 0.8347, 0.5016, 0.592], ["N", 0.0026, 0.8367, 0.5912], ["N", 0.999, 0.3322, 0.5917], ["Ga", 0.1663, 0.667, 0.55], ["Ga", 0.3332, 0.0011, 0.5501], ["Ga", 0.1673, 0.1675, 0.5499], ["Ga", 0.334, 0.4994, 0.5503], ["Ga", 0.4998, 0.8335, 0.5496], ["Ga", 0.4997, 0.3337, 0.5503], ["Ga", 0.6666, 0.6658, 0.5496], ["Ga", 0.834, 0.0006, 0.5496], ["Ga", 0.6671, 0.1671, 0.5495], ["Ga", 0.8335, 0.5001, 0.5499], ["Ga", 0.0005, 0.8337, 0.5495], ["Ga", 0.0002, 0.3332, 0.5497], ["N", 0.0, 0.5, 0.5359], ["N", 0.1667, 0.8333, 0.5359], ["N", 0.0, 0.0, 0.5359], ["N", 0.1667, 0.3333, 0.5359], ["N", 0.3333, 0.6667, 0.5359], ["N", 0.3333, 0.1667, 0.5359], ["N", 0.5, 0.5, 0.5359], ["N", 0.6667, 0.8333, 0.5359], ["N", 0.5, 0.0, 0.5359], ["N", 0.6667, 0.3333, 0.5359], ["N", 0.8333, 0.6667, 0.5359], ["N", 0.8333, 0.1667, 0.5359], ["Ga", 0.0, 0.5, 0.4936], ["Ga", 0.1667, 0.8333, 0.4936], ["Ga", 0.0, 0.0, 0.4936], ["Ga", 0.1667, 0.3333, 0.4936], ["Ga", 0.3333, 0.6667, 0.4936], ["Ga", 0.3333, 0.1667, 0.4936], ["Ga", 0.5, 0.5, 0.4936], ["Ga", 0.6667, 0.8333, 0.4936], ["Ga", 0.5, 0.0, 0.4936], ["Ga", 0.6667, 0.3333, 0.4936], ["Ga", 0.8333, 0.6667, 0.4936], ["Ga", 0.8333, 0.1667, 0.4936], ["N", 0.1667, 0.6667, 0.4798], ["N", 0.3333, 1.0, 0.4798], ["N", 0.1667, 0.1667, 0.4798], ["N", 0.3333, 0.5, 0.4798], ["N", 0.5, 0.8333, 0.4798], ["N", 0.5, 0.3333, 0.4798], ["N", 0.6667, 0.6667, 0.4798], ["N", 0.8333, 1.0, 0.4798], ["N", 0.6667, 0.1667, 0.4798], ["N", 0.8333, 0.5, 0.4798], ["N", 0.0, 0.8333, 0.4798], ["N", 1.0, 0.3333, 0.4798], ["Ga", 0.1667, 0.6667, 0.4375], ["Ga", 0.3333, 1.0, 0.4375], ["Ga", 0.1667, 0.1667, 0.4375], ["Ga", 0.3333, 0.5, 0.4375], ["Ga", 0.5, 0.8333, 0.4375], ["Ga", 0.5, 0.3333, 0.4375], ["Ga", 0.6667, 0.6667, 0.4375], ["Ga", 0.8333, 1.0, 0.4375], ["Ga", 0.6667, 0.1667, 0.4375], ["Ga", 0.8333, 0.5, 0.4375], ["Ga", 0.0, 0.8333, 0.4375], ["Ga", 1.0, 0.3333, 0.4375], ["N", 0.0, 0.5, 0.4237], ["N", 0.1667, 0.8333, 0.4237], ["N", 0.0, 0.0, 0.4237], ["N", 0.1667, 0.3333, 0.4237], ["N", 0.3333, 0.6667, 0.4237], ["N", 0.3333, 0.1667, 0.4237], ["N", 0.5, 0.5, 0.4237], ["N", 0.6667, 0.8333, 0.4237], ["N", 0.5, 0.0, 0.4237], ["N", 0.6667, 0.3333, 0.4237], ["N", 0.8333, 0.6667, 0.4237], ["N", 0.8333, 0.1667, 0.4237], ["Ga", 0.0, 0.5, 0.3815], ["Ga", 0.1667, 0.8333, 0.3815], ["Ga", 0.0, 0.0, 0.3815], ["Ga", 0.1667, 0.3333, 0.3815], ["Ga", 0.3333, 0.6667, 0.3815], ["Ga", 0.3333, 0.1667, 0.3815], ["Ga", 0.5, 0.5, 0.3815], ["Ga", 0.6667, 0.8333, 0.3815], ["Ga", 0.5, 0.0, 0.3815], ["Ga", 0.6667, 0.3333, 0.3815], ["Ga", 0.8333, 0.6667, 0.3815], ["Ga", 0.8333, 0.1667, 0.3815], ["N", 0.1667, 0.6667, 0.3677], ["N", 0.3333, 1.0, 0.3677], ["N", 0.1667, 0.1667, 0.3677], ["N", 0.3333, 0.5, 0.3677], ["N", 0.5, 0.8333, 0.3677], ["N", 0.5, 0.3333, 0.3677], ["N", 0.6667, 0.6667, 0.3677], ["N", 0.8333, 1.0, 0.3677], ["N", 0.6667, 0.1667, 0.3677], ["N", 0.8333, 0.5, 0.3677], ["N", 0.0, 0.8333, 0.3677], ["N", 1.0, 0.3333, 0.3677], ["H", 0.3333, 1.0, 0.3456], ["H", 0.1667, 0.1667, 0.3456], ["H", 0.3333, 0.5, 0.3456], ["H", 0.5, 0.8333, 0.3456], ["H", 0.6667, 0.6667, 0.3456], ["H", 0.6667, 0.1667, 0.3456], ["H", 0.8333, 0.5, 0.3456], ["H", 0.0, 0.8333, 0.3456], ["H", 1.0, 0.3333, 0.3456], ["Ga", 0.9993, 0.5, 0.9999], ["Ga", 0.1683, 0.8298, 0.0012], ["Ga", 0.9979, 0.9996, 0.0011], ["Ga", 0.1655, 0.3276, 0.9996], ["Ga", 0.3311, 0.6598, 0.0009], ["Ga", 0.3262, 0.1621, 0.9998], ["Ga", 0.4975, 0.4962, 0.9979], ["Ga", 0.6688, 0.8325, 0.9995], ["Ga", 0.5031, 0.0037, 0.0008], ["Ga", 0.6635, 0.3319, 0.9999], ["Ga", 0.834, 0.668, 0.0032], ["Ga", 0.8327, 0.1698, 0.9977], ["N", 0.1655, 0.663, 0.0145], ["N", 0.3328, 0.9986, 0.0142], ["N", 0.1629, 0.1628, 0.0148], ["N", 0.3317, 0.4943, 0.0141], ["N", 0.4999, 0.8314, 0.0123], ["N", 0.4941, 0.3287, 0.0132], ["N", 0.664, 0.6639, 0.0138], ["N", 0.8318, 0.0027, 0.0134], ["N", 0.6692, 0.1693, 0.0142], ["N", 0.834, 0.4998, 0.0141], ["N", 0.0035, 0.835, 0.0144], ["N", 0.0016, 0.3347, 0.0127], ["Ga", 0.1662, 0.6658, 0.0563], ["Ga", 0.3335, 0.0004, 0.0561], ["Ga", 0.1666, 0.1666, 0.0563], ["Ga", 0.3332, 0.4986, 0.0558], ["Ga", 0.5002, 0.8331, 0.0555], ["Ga", 0.4989, 0.3329, 0.0554], ["Ga", 0.6651, 0.6658, 0.0559], ["Ga", 0.833, 0.0011, 0.0556], ["Ga", 0.6677, 0.1675, 0.0559], ["Ga", 0.8335, 0.4993, 0.0562], ["Ga", 0.0012, 0.8343, 0.0565], ["Ga", 0.0004, 0.3334, 0.0553], ["N", 0.0, 0.5, 0.0699], ["N", 0.1667, 0.8333, 0.0699], ["N", 0.0, 0.0, 0.0699], ["N", 0.1667, 0.3333, 0.0699], ["N", 0.3333, 0.6667, 0.0699], ["N", 0.3333, 0.1667, 0.0699], ["N", 0.5, 0.5, 0.0699], ["N", 0.6667, 0.8333, 0.0699], ["N", 0.5, 0.0, 0.0699], ["N", 0.6667, 0.3333, 0.0699], ["N", 0.8333, 0.6667, 0.0699], ["N", 0.8333, 0.1667, 0.0699], ["Ga", 0.0, 0.5, 0.1121], ["Ga", 0.1667, 0.8333, 0.1121], ["Ga", 0.0, 0.0, 0.1121], ["Ga", 0.1667, 0.3333, 0.1121], ["Ga", 0.3333, 0.6667, 0.1121], ["Ga", 0.3333, 0.1667, 0.1121], ["Ga", 0.5, 0.5, 0.1121], ["Ga", 0.6667, 0.8333, 0.1121], ["Ga", 0.5, 0.0, 0.1121], ["Ga", 0.6667, 0.3333, 0.1121], ["Ga", 0.8333, 0.6667, 0.1121], ["Ga", 0.8333, 0.1667, 0.1121], ["N", 0.1667, 0.6667, 0.126], ["N", 0.3333, 1.0, 0.126], ["N", 0.1667, 0.1667, 0.126], ["N", 0.3333, 0.5, 0.126], ["N", 0.5, 0.8333, 0.126], ["N", 0.5, 0.3333, 0.126], ["N", 0.6667, 0.6667, 0.126], ["N", 0.8333, 1.0, 0.126], ["N", 0.6667, 0.1667, 0.126], ["N", 0.8333, 0.5, 0.126], ["N", 0.0, 0.8333, 0.126], ["N", 1.0, 0.3333, 0.126], ["Ga", 0.1667, 0.6667, 0.1682], ["Ga", 0.3333, 1.0, 0.1682], ["Ga", 0.1667, 0.1667, 0.1682], ["Ga", 0.3333, 0.5, 0.1682], ["Ga", 0.5, 0.8333, 0.1682], ["Ga", 0.5, 0.3333, 0.1682], ["Ga", 0.6667, 0.6667, 0.1682], ["Ga", 0.8333, 1.0, 0.1682], ["Ga", 0.6667, 0.1667, 0.1682], ["Ga", 0.8333, 0.5, 0.1682], ["Ga", 0.0, 0.8333, 0.1682], ["Ga", 1.0, 0.3333, 0.1682], ["N", 0.0, 0.5, 0.182], ["N", 0.1667, 0.8333, 0.182], ["N", 0.0, 0.0, 0.182], ["N", 0.1667, 0.3333, 0.182], ["N", 0.3333, 0.6667, 0.182], ["N", 0.3333, 0.1667, 0.182], ["N", 0.5, 0.5, 0.182], ["N", 0.6667, 0.8333, 0.182], ["N", 0.5, 0.0, 0.182], ["N", 0.6667, 0.3333, 0.182], ["N", 0.8333, 0.6667, 0.182], ["N", 0.8333, 0.1667, 0.182], ["Ga", 0.0, 0.5, 0.2243], ["Ga", 0.1667, 0.8333, 0.2243], ["Ga", 0.0, 0.0, 0.2243], ["Ga", 0.1667, 0.3333, 0.2243], ["Ga", 0.3333, 0.6667, 0.2243], ["Ga", 0.3333, 0.1667, 0.2243], ["Ga", 0.5, 0.5, 0.2243], ["Ga", 0.6667, 0.8333, 0.2243], ["Ga", 0.5, 0.0, 0.2243], ["Ga", 0.6667, 0.3333, 0.2243], ["Ga", 0.8333, 0.6667, 0.2243], ["Ga", 0.8333, 0.1667, 0.2243], ["N", 0.1667, 0.6667, 0.2381], ["N", 0.3333, 1.0, 0.2381], ["N", 0.1667, 0.1667, 0.2381], ["N", 0.3333, 0.5, 0.2381], ["N", 0.5, 0.8333, 0.2381], ["N", 0.5, 0.3333, 0.2381], ["N", 0.6667, 0.6667, 0.2381], ["N", 0.8333, 1.0, 0.2381], ["N", 0.6667, 0.1667, 0.2381], ["N", 0.8333, 0.5, 0.2381], ["N", 0.0, 0.8333, 0.2381], ["N", 1.0, 0.3333, 0.2381], ["H", 0.3333, 1.0, 0.2601], ["H", 0.1667, 0.1667, 0.2601], ["H", 0.3333, 0.5, 0.2601], ["H", 0.5, 0.8333, 0.2601], ["H", 0.6667, 0.6667, 0.2601], ["H", 0.6667, 0.1667, 0.2601], ["H", 0.8333, 0.5, 0.2601], ["H", 0.0, 0.8333, 0.2601], ["H", 1.0, 0.3333, 0.2601], ["Ta", 0.9063, 0.3295, 0.7742], ["O", 0.1947, 0.681, 0.8103], ["O", 0.5171, 0.0407, 0.962], ["O", 0.6628, 0.3222, 0.6441], ["Sn", 0.7012, 0.3783, 0.7196], ["Sn", 0.191, 0.6814, 0.7137], ["O", 0.9712, 0.1128, 0.8068], ["O", 0.2589, 0.0215, 0.909], ["Ta", 0.3413, 0.0747, 0.8372], ["O", 0.327, 0.1941, 0.6459], ["O", 0.8122, 0.3659, 0.9105], ["O", 0.5586, 0.4174, 0.7397], ["O", 0.5659, 0.1908, 0.7047], ["O", 0.1444, 0.0208, 0.6957], ["Sn", 0.3729, 0.7979, 0.8325], ["O", 0.2781, 0.288, 0.9122], ["O", 0.6988, 0.8308, 0.7512], ["O", 0.0033, 0.0478, 0.7512], ["O", 0.17, 0.8542, 0.6451], ["Sn", 0.323, 0.4628, 0.9357], ["O", 0.5862, 0.4028, 0.8939], ["O", 0.6523, 0.0148, 0.9123], ["O", 0.709, 0.8062, 0.9053], ["O", 0.8428, 0.2908, 0.812], ["O", 0.8351, 0.3111, 0.6925], ["O", 0.7892, 0.4821, 0.8458], ["O", 0.0056, 0.9286, 0.9112], ["Sn", 0.6561, 0.179, 0.6686], ["O", 0.3363, 0.6716, 0.6445], ["Sn", 0.5844, 0.0621, 0.7814], ["Ta", 0.172, 0.6445, 0.9342], ["O", 0.1404, 0.8903, 0.7495], ["O", 0.848, 0.4232, 0.7496], ["O", 0.7053, 0.8359, 0.9603], ["O", 0.6304, 0.4948, 0.7994], ["O", 0.0477, 0.7138, 0.6994], ["Sn", 0.6278, 0.5967, 0.8896], ["O", 0.9866, 0.9899, 0.9608], ["O", 0.9958, 0.1739, 0.6886], ["O", 0.3678, 0.809, 0.9202], ["O", 0.2755, 0.2988, 0.7078], ["O", 0.4891, 0.5074, 0.9588], ["O", 0.8562, 0.6909, 0.963], ["Sn", 0.1856, 0.1935, 0.6704], ["Sn", 0.8323, 0.9691, 0.7776], ["O", 0.1752, 0.6715, 0.7563], ["O", 0.3704, 0.6248, 0.7395], ["Sn", 0.4172, 0.4732, 0.7264], ["O", 0.3871, 0.805, 0.7001], ["O", 0.9927, 0.1593, 0.915], ["O", 0.9619, 0.7841, 0.8523], ["O", 0.5452, 0.6491, 0.7014], ["O", 0.0984, 0.4043, 0.7754], ["O", 0.2755, 0.8805, 0.8571], ["Sn", 0.2809, 0.582, 0.7796], ["O", 0.3768, 0.4392, 0.7707], ["Ta", 0.1383, 0.1302, 0.9299], ["Ta", 0.8409, 0.8253, 0.9376], ["Sn", 0.6903, 0.3261, 0.8732], ["O", 0.1306, 0.4883, 0.7002], ["Ta", 0.163, 0.0581, 0.7374], ["O", 0.4306, 0.6859, 0.8081], ["O", 0.5172, 0.0041, 0.6456], ["O", 0.7529, 0.5367, 0.6952], ["O", 0.0848, 0.6983, 0.9059], ["O", 0.6708, 0.8379, 0.6451], ["O", 0.5278, 0.5269, 0.6466], ["O", 0.1778, 0.5001, 0.9154], ["O", 0.2772, 0.1135, 0.9608], ["Sn", 0.9994, 0.9655, 0.8322], ["Sn", 0.8125, 0.5047, 0.9396], ["O", 0.9249, 0.638, 0.7956], ["Ta", 0.0081, 0.3594, 0.6735], ["Sn", 0.547, 0.8185, 0.7279], ["Sn", 0.8342, 0.1283, 0.8364], ["O", 0.6833, 0.9935, 0.808], ["O", 0.8194, 0.1535, 0.6471], ["Sn", 0.1148, 0.7775, 0.7856], ["O", 0.5071, 0.8337, 0.8646], ["O", 0.3211, 0.1804, 0.7575], ["Sn", 0.8344, 0.1924, 0.9185], ["O", 0.7997, 0.1429, 0.7612], ["O", 0.5867, 0.2385, 0.7751], ["O", 0.6543, 0.956, 0.6925], ["O", 0.8465, 0.8288, 0.8045], ["O", 0.2011, 0.8138, 0.9617], ["O", 0.5073, 0.1681, 0.8583], ["O", 0.1607, 0.9526, 0.8084], ["Ta", 0.4784, 0.3367, 0.7805], ["O", 0.9989, 0.468, 0.6446], ["O", 0.7892, 0.2093, 0.8706], ["Ta", 0.5377, 0.8289, 0.9033], ["Sn", 0.3472, 0.9897, 0.9422], ["O", 0.8022, 0.646, 0.9133], ["Sn", 0.6855, 0.6367, 0.672], ["Ta", 0.7838, 0.6198, 0.823], ["O", 0.4814, 0.9167, 0.7537], ["Sn", 0.4909, 0.8257, 0.6628], ["O", 0.8527, 0.6933, 0.6444], ["O", 0.4244, 0.9826, 0.8113], ["O", 0.6663, 0.6502, 0.8493], ["O", 0.8405, 0.216, 0.96], ["O", 0.2933, 0.6127, 0.9623], ["O", 0.998, 0.5363, 0.9583], ["Sn", 0.8379, 0.9965, 0.6707], ["O", 0.0045, 0.0089, 0.646], ["O", 0.4616, 0.6112, 0.9049], ["O", 0.1414, 0.3254, 0.6467], ["O", 0.3836, 0.2339, 0.8142], ["Sn", 0.1105, 0.8627, 0.8833], ["O", 0.8455, 0.8322, 0.6886], ["O", 0.1812, 0.0574, 0.8581], ["Sn", 0.0215, 0.8312, 0.6708], ["O", 0.6602, 0.3694, 0.962], ["O", 0.8909, 0.0175, 0.8594], ["O", 0.1749, 0.2949, 0.9603]]}, "definitions": "The barrier for holes is the channel's valence edge less the insulator's, and that for electrons is the insulator's conduction edge less the channel's. By our own rule, the glass's valence edge passes over one filled level for every 20 anions, which in oxides usually puts it 0.2 to 0.7 eV under the highest, and with nitrogen can put it further. Its conduction edge passes over up to as many empty levels that are spread over fewer than ten atoms.", "run_times": ["r²SCAN and HSE06 on the channel's crystal (4 atoms): 11 s on 16 vCPUs (Intel Xeon).", "melt, quench and vibrations of the glass with PET-MAD, 6 runs (104 atoms): 1,802 to 2,399 s each on 4 vCPUs (AMD EPYC).", "r²SCAN relaxation of the glass in the DFT code, 6 runs (104 atoms): 273 to 554 s each on 16 vCPUs (Intel Xeon).", "levels of the glass in the DFT code, once with HSE06 and twice with dielectric-dependent PBE0, 6 runs (104 atoms): 422 to 854 s each on 16 vCPUs (Intel Xeon).", "melt and quench of the insulator on the channel with PET-MAD, 10 runs (284 atoms): 548 to 3,017 s each on 16 vCPUs (AMD EPYC, Intel Xeon).", "r²SCAN relaxation of the stack in the DFT code, 10 runs (374 atoms): 491 to 1,434 s each on 16 vCPUs (Intel Xeon)."]}